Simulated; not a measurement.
{"formula": "CrNi9Sb2", "space_group": "P4/mmm", "property": "orbital make-up of the electronic states", "method": {"name": "r²SCAN, with Löwdin's projections of the states", "program": "our DFT code", "known_error": "In our tests on 61 crystals, our DFT code and VASP agreed within 0.05 eV on a centre and 1 point on a share nine times in ten, but another choice of orbitals often changes a share by 10 to 60% of itself, and typically moves a centre by 0.1 eV, or by 0.3 for an early metal's d and 0.7 for a metal's p."}, "notes": ["Our DFT code projects the states on free atoms' orbitals, made orthogonal by Löwdin's method, and our own script averages over energy, so counts and shares are approximate.", "A shell's centre is the mean energy of the middle 80% of its filled states, over all its element's atoms, and its marks are the means around their 10% and 90% points. Its count includes its share of the bonds, so a formally empty shell has one too.", "Energies are from the Fermi level, and states are counted down to −12 eV, or −17 for Cr 3d, Sb 5s and Sb 5p. A shell may have gaps between its marks, so its centre is a mean and needn't be a level. Weight in a distant band can pull a mark far out, and the centre too.", "Densities of states are of both spins, and are converged to about 5%, except beside narrow peaks and in dips. Those at the Fermi level are averaged over about 0.1 eV, so beside a steep edge they take in its tail.", "The rest of the states lies in shells that aren't named, such as most elements' outer s, or in no orbital, as between the atoms. Most metals' empty p shells aren't projected on, so their neighbours' counts and shares take in part of that weight.", "These states are calculated without spin–orbit coupling, which would split Sb 5p.", "The remaining notes are on the crystal's structure and ground state.", "r²SCAN puts the magnetic metals Cr, Fe and Co too low in energy beside many of their compounds, so one that has been made can seem unstable, most of all where that element is among its competing phases.", "r²SCAN can give a metal moments that are too large, or that the real one lacks, and can choose the wrong order."], "structure": {"cell": {"a": 3.65, "c": 10.864}, "sites": [["Cr", "1a", 0, 0, 0], ["Ni", "1c", 0.5, 0.5, 0], ["Ni", "2e", 0, 0.5, 0.5], ["Ni", "2h", 0.5, 0.5, 0.3317], ["Ni", "4i", 0, 0.5, 0.1564], ["Sb", "2g", 0, 0, 0.3258]], "relaxed_in": "r²SCAN", "starting_structure": "a calculated one from the Alexandria database"}, "values": {"filled_shells": {"Cr 3d": {"electrons_per_atom": 5.0, "centre_eV": -2.33, "lower_mark_eV": -4.4, "upper_mark_eV": -0.3}, "Ni 3d": {"electrons_per_atom": 8.9, "centre_eV": -2.02, "lower_mark_eV": -3.8, "upper_mark_eV": -0.7}, "Sb 5s": {"electrons_per_atom": 1.6, "centre_eV": -11.05, "lower_mark_eV": -12.7, "upper_mark_eV": -4.5}, "Sb 5p": {"electrons_per_atom": 3.6, "centre_eV": -5.45, "lower_mark_eV": -7.6, "upper_mark_eV": -2.3}}, "states_at_the_fermi_level_per_eV_per_atom": 0.72, "mean_states_per_eV_per_atom_in_ranges_from_the_fermi_level": {"−1.5 to 0 eV": 1.83, "−0.3 to 0 eV": 1.07, "0 to 0.3 eV": 0.7, "0 to 1.5 eV": 0.53}, "shares_at_the_fermi_level_percent": {"Ni 3d": 71, "Cr 3d": 18, "Sb 5p": 6, "Sb 5s": 1, "the rest": 4}, "states_at_the_fermi_level_per_eV_per_atom_of_its_element": {"Cr 3d": 1.58, "Ni 3d": 0.68, "Sb 5s": 0.022, "Sb 5p": 0.27}}, "ground_state": {"method": "r²SCAN", "program": "our DFT code", "energy_above_hull_meV_per_atom": 37, "magnetic_order": "ferromagnetic"}, "notes_on_the_results": {"notes": ["Within 1.5 eV of the Fermi level the density of states, per eV and atom and averaged over about 0.1 eV, is highest (3.22) at −1.40 eV. Within 1.5 eV of the Fermi level it is lowest (0.38) at +1.10 eV."]}, "run_times": {"this_property": ["Our DFT code, r²SCAN single point with density of states (12 atoms, 400 k-points, 1,944-point k-mesh for the density of states, spin-polarised): 81 s on 16 vCPUs (AMD EPYC)."]}}